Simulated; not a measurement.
{"subject": "Zn₂SnO₄ with Ti on 3.12% of the Zn sites (7.7×10²⁰ cm⁻³)", "series": ["Dopants on 3.12% of the Zn sites of Zn₂SnO₄ (7.7×10²⁰ cm⁻³)", "Ti on Zn in Zn₂SnO₄"], "host": {"name": "Zn₂SnO₄", "space_group": "P4_122", "conventional_vectors_ang": {"a": [6.133, 0.0, 0.0], "b": [0.0, 6.133, 0.0], "c": [0.0, 0.0, 8.615]}, "about": "Its lattice was relaxed beforehand in our DFT code, with r²SCAN. It's an inverse spinel with its octahedral Zn and Sn ordered.", "conduction_edge_at": "Γ", "valence_edge_at": "0.56 of the way from Γ to Z"}, "cell": {"about": "One neutral dopant in a periodic cell with the undoped lattice, so the dopants form an ordered array, all of them substitutional, with no pairs, clusters or compensating defects. It doesn't show whether so much can be dissolved, or how much of it would be active in a real sample. In particular, one neutral dopant can't form a negative DX centre by taking another's electron.", "formula": "Zn31Sn16O64Ti", "nearest_dopants_apart_ang": 12.2, "vectors_ang": [[6.133, 6.133, 8.615], [6.133, -6.133, -8.615], [-6.133, 6.133, -8.615]]}, "structure": {"method": "r²SCAN in VASP 6.6.1 (our patched build), on a k-mesh of 3×3×3, through Γ, with our own optimiser. PBEsol first relaxed 12 starts with no symmetry in a cell of 56 atoms: the dopant on each of the 2 distinct sites, and on the best one or two, with its neighbours moved out or in, with a bond broken in either of two ways, and shaken. r²SCAN then relaxed the lowest few there, each with the symmetry that it nearly had, and the best once more with no symmetry and a bond stretched. That search was repeated in a cell of 28 atoms, where free electrons cost more, and its best form, if new, was tried too. The lowest, and up to five others that might be lower at this concentration, were then relaxed in this cell. A form with less symmetry is taken only if it's lower by about 0.03 eV. In r²SCAN, a dopant whose valence differs from the replaced atom's began with a moment, and unless one is given lost it, or was lower without it. A hybrid's own relaxation, which wasn't run, might trap a carrier that this leaves free.", "known_error": "The search can miss a lower form for a dopant with two or more spare electrons. ", "site": "Zn 4a, beside 6 O", "point_group": "2", "keeps_the_site's_symmetry": true, "dopant's_move_ang": 0.03, "bonds_ang": ["O 2.020", "O 2.020", "O 2.025", "O 2.025", "O 2.144", "O 2.144"], "moment_bohr_magnetons": 0.96, "the_replaced_atom's_bonds_ang": ["O 2.049", "O 2.049", "O 2.109", "O 2.109", "O 2.211", "O 2.211"], "atoms_near_the_dopant_ang": ["Ti 0.000 0.000 0.000", "O 1.531 -1.318 0.001", "O -1.531 -1.318 -0.001", "O 0.029 0.166 -2.018", "O -0.029 0.166 2.018", "O 1.549 1.481 -0.074", "O -1.549 1.481 0.074", "Zn 1.413 -1.417 -2.171", "Zn -1.413 -1.417 2.171", "Sn 1.457 1.672 -2.167", "Sn -1.457 1.672 2.167", "Sn 3.106 0.016 -0.001", "Sn -3.106 0.016 0.001", "Zn -1.560 -2.996 -1.098", "Zn 1.560 -2.996 1.098", "O 2.907 0.148 -2.071", "O -2.907 0.148 2.071", "Zn 1.588 0.147 3.244", "Zn -1.588 0.147 -3.244", "O -0.074 -2.954 2.197", "O 0.074 -2.954 -2.197", "Zn 1.559 3.178 1.087", "Zn -1.559 3.178 -1.087", "O 3.215 0.163 2.070", "O -3.215 0.163 -2.070", "O 0.065 3.147 -2.202", "O -0.065 3.147 2.202"]}, "lattice_strain": {"method": "r²SCAN in VASP 6.6.1 (our patched build): the doped cell's stress, less the undoped cell's and corrected for the plane waves' cutoff and the forces left on its atoms, over the host's stiffness. This is the strain that would free the cell, to first order, averaged over the dopant's orientations. It includes the free carriers' own effect. The bands below are at the undoped lattice, and the gap's further change is the undoped host's under this strain, in r²SCAN.", "known_error": "Against measured lattices, for 17 dopants in Si, Ge, diamond, GaAs, GaSb and two oxides, the median error in the strain over the dopants' density was 0.25 Å³, or 9%, with every sign right, which passed our check. In those oxides, Nb's in SrTiO₃ was 1% too large, and Sn's in In₂O₃ 37% too small. It has no layered host.", "mean_linear_strain_percent": 0.174, "by_axis_percent": {"across c": 0.204, "along c": 0.114}, "linear_strain_over_the_dopants'_density_ang3": 2.26, "gap's_further_change_eV": -0.02}, "bands": {"method": "Each method is a self-consistent run in VASP 6.6.1 (our patched build) on the structure above, with a Gaussian smearing of 0.08 eV and no spin–orbit coupling. Our own script unfolds its orbitals by projecting them on the host's Bloch states. A doped cell's band edge is where most of the weight of the host's edge state has gone, so the dopant's own states may lie in the gap beyond it. Where the dopant splits degenerate states, an edge or valley is the mean of those that fold onto one k-point of the cell. Changes are from the same cell with no dopant, and an edge's own shift is against the mean potential at the cores of the host's atoms beyond the dopant's neighbours. A share on an atom is that of the weight within all the atoms' spheres. Carriers count as free where over half of their orbital (or 35%, if that gives a whole number of them) lies on the host's few states nearest the edge, or nearly all on its nearest dozen, and the edge itself holds some. Two filled orbitals that share one such state evenly count as one. The plane waves reach 430 eV, with the PAW files O_GW, Sn_d, Ti_sv and Zn_GW. The undoped host's Fermi surface for that many carriers comes from fine k-meshes of its primitive cell, in the same method, at 0 K, and gives the rigid bands' values. The unfolded band's shift and slope at one pair of k-points then give the values with the dopant, and those with the same carriers in a uniform background in its place. Those points lie away from the array's Bragg planes, on HSE06's surface for the nearest of 0.5, 1, 2 or 3 carriers in the cell. An ordered array also slows an orbital just by mixing in the host's states that it folds nearby, as a random alloy wouldn't. So the slope is divided by that which the same mixture of up to 14 of the nearest would have in the rigid bands. The Fermi level and the edges keep the array's repulsion between those states, except among nearly level ones, whose mean is taken. The optical mass is ne²/ε₀ωp², with ωp unscreened, so a measured plasma edge lies lower by about √ε∞. It has no enhancement by phonons. None of these functionals has the carriers' dynamical screening, which narrows a real doped crystal's gap, and only the hybrid has part of their exchange. The absorption edge is the lowest vertical transition that the carriers don't block, whether or not it's allowed, with no excitons or band tails. The band that holds no carriers is taken to shift as its edge does. The array folds host states near the conduction edge onto each other, and the dopant's self-consistent potential mixes them. The scattering potential is the root-mean-square matrix element between those that first become nearly level, about 1.11 eV from the edge and 0.63 Å⁻¹ apart, times the cell's volume. Where a second band is nearly level at the same wavevector, the mean includes the element with it too, which may be zero by symmetry. In the Born approximation the rate of scattering between them goes as its square. It isn't a mobility, and says nothing of scattering between other states. It's left out where the dopant mixes them strongly with further levels. Levels are from the doped cell's valence edge, and their ranges are over the k-points that were run. The dopant's own are the states with over a quarter of their weight on it, within the energies that were looked at.", "known_error": "The masses missed our check against measured plasma energies: for 10 pairs of host and dopant, HSE06's median error was 32%, and the meta-GGAs' 19 to 34%. In HSE06, Mo in In₂O₃ got no mass, and counts as a miss. P in Ge was within 1%, Sn in In₂O₃ about 10% too light, C in GaAs 45% too heavy, and Nb in SrTiO₃ 65% too light. Two labs' masses for Al in ZnO themselves differ by a factor of 1.8. The rise of the absorption edge, or of the Fermi level over the valence edge, missed our check: for 10 donors in oxides and GaN, HSE06's was always above the measured one, by a median of 0.24 eV, or 82%, and the meta-GGAs' by 0.23 to 0.29 eV. It had the right order in 39 of the 41 pairs of one lab's samples that differ by over 0.05 eV. The gap's narrowing by carriers missed our check: for Si in β-Ga₂O₃ and Zn in GaAs, HSE06 gave only about 12% of that inferred from measurements, and the meta-GGAs about 5%. Which of a dopant's carriers are bound, and its own levels, weren't checked against measurements, and one dopant in a cell can't be a mixture of charge states. Mo on 6.25% of In₂O₃'s In sites has no free electrons here in HSE06, though measured Mo-doped films have 2 to 5×10²⁰ cm⁻³. In our tests on F in ZnO and Al in Si, a cutoff of 620 eV with finer grids moved the meta-GGAs' change of gap, Fermi level and mass by at most 1%. For Al in 54 atoms of Si, a finer k-mesh moved HSE06's by 3%, 1% and under 1%. The array's shape matters. For 147 dopants in two shapes of cell, scaled to one concentration, r²SCAN's change of gap differed by a median of 0.012 eV (28% of it), and for one in ten by over 0.04 eV, or more than its own size. Between two shapes of cell, for 120 donors and acceptors in r²SCAN, the dopant's effect on the Fermi level differed by a median of 0.006 eV (2% of its depth), and for one in ten by over 0.04 eV (9%). Its effect on the mass differed by under 4% of the mass for nine in ten. ", "r²SCAN, a meta-GGA": {"k_mesh": "3×3×3, through Γ", "spin": "It was started with a moment, and the array's moments are all parallel. An edge's level is the two spins' mean.", "outcome": "Each dopant gives 1 free electron to the host's conduction band, or 7.7×10²⁰ cm⁻³.", "moment_bohr_magnetons": {"cell": 0.96, "in_the_dopant's_sphere": 0.84, "in_its_neighbours'": -0.03}, "undoped_gap_eV": 2.006, "gap_change_eV": 0.014, "conduction_edge": {"shift_eV": -0.01, "weight_kept_percent": 98, "on_the_dopant_percent": 0.6, "minority_spin_over_majority_eV": 0.008}, "valence_edge": {"shift_eV": -0.024, "weight_kept_percent": 90, "on_the_dopant_percent": 0.0, "split_in_the_majority_spin_between": [{"shift_eV": -0.233, "weight_percent": 7}, {"shift_eV": -0.005, "weight_percent": 82}], "minority_spin_over_majority_eV": 0.0}, "free_electrons": {"with_the_dopant": {"fermi_level_above_the_conduction_edge_eV": 0.96, "fermi_level_above_the_valence_edge_eV": 2.981, "absorption_edge's_rise_eV": 0.967, "optical_mass_in_electron_masses": 0.417, "unscreened_plasma_energy_eV": 1.6}, "undoped_in_a_uniform_background": {"gap_change_eV": -0.01, "fermi_level_above_the_conduction_edge_eV": 0.969, "absorption_edge's_rise_eV": 0.952, "optical_mass_in_electron_masses": 0.398, "unscreened_plasma_energy_eV": 1.64}, "undoped_with_rigid_bands": {"fermi_level_above_the_conduction_edge_eV": 0.966, "absorption_edge's_rise_eV": 0.959, "optical_mass_in_electron_masses": 0.399, "optical_mass_by_axis": {"across c": 0.396, "along c": 0.403}, "unscreened_plasma_energy_eV": 1.63, "states_at_the_fermi_level_per_eV_cm3": 1.5e+21}, "rigid_bands'_change_with_spin_orbit_coupling": {"fermi_level's_depth_eV": 0.0, "optical_mass_percent": 0}}, "band_at_the_fermi_surface": {"slope_over_the_undoped_band's": 0.96, "with_only_the_seven_nearest_put_down_to_the_array": 0.95, "with_the_array's_own_slowing": 0.95, "weight_kept_percent": 94, "on_the_dopant_percent": 4.1, "mostly_in_its_shell": "d", "on_the_replaced_atom_when_undoped_percent": 0.6}, "scattering_potential_for_electrons_eV_ang3": 13.0, "dopant's_own_levels": [{"shell": "d", "lies": "in the conduction band", "spin": "majority", "mean_eV": 2.7, "range_eV": [2.67, 2.73], "filled_percent": 99, "on_the_dopant_percent": 80}, {"shell": "d", "lies": "in the conduction band", "spin": "majority", "mean_eV": 3.8, "range_eV": [3.61, 3.9], "filled_percent": 0, "on_the_dopant_percent": 77}, {"shell": "d", "lies": "in the conduction band", "spin": "minority", "mean_eV": 4.36, "range_eV": [4.16, 4.7], "filled_percent": 0, "on_the_dopant_percent": 64}, {"shell": "d", "lies": "in the conduction band", "spin": "minority", "mean_eV": 5.18, "range_eV": [5.02, 5.46], "filled_percent": 0, "on_the_dopant_percent": 40}], "energies_looked_at_eV": [-1.1, 5.5]}, "TASK, a meta-GGA made for band gaps": {"k_mesh": "3×3×3, through Γ", "spin": "It was started with a moment, and the array's moments are all parallel. An edge's level is the two spins' mean.", "outcome": "Each dopant gives 1 free electron to the host's conduction band, or 7.7×10²⁰ cm⁻³.", "moment_bohr_magnetons": {"cell": 1.0, "in_the_dopant's_sphere": 0.92, "in_its_neighbours'": -0.1}, "undoped_gap_eV": 2.894, "gap_change_eV": -0.016, "conduction_edge": {"shift_eV": -0.042, "weight_kept_percent": 86, "on_the_dopant_percent": 6.9, "split_in_the_majority_spin_between": [{"shift_eV": -0.058, "weight_percent": 85}, {"shift_eV": 0.114, "weight_percent": 13}], "minority_spin_over_majority_eV": 0.032}, "valence_edge": {"shift_eV": -0.026, "weight_kept_percent": 90, "on_the_dopant_percent": 0.0, "minority_spin_over_majority_eV": 0.0}, "free_electrons": {"with_the_dopant": {"fermi_level_above_the_conduction_edge_eV": 0.887, "fermi_level_above_the_valence_edge_eV": 3.765, "absorption_edge's_rise_eV": 0.861, "optical_mass_in_electron_masses": 0.427, "unscreened_plasma_energy_eV": 1.58}, "undoped_in_a_uniform_background": {"gap_change_eV": -0.028, "fermi_level_above_the_conduction_edge_eV": 0.893, "absorption_edge's_rise_eV": 0.855, "optical_mass_in_electron_masses": 0.414, "unscreened_plasma_energy_eV": 1.6}, "undoped_with_rigid_bands": {"fermi_level_above_the_conduction_edge_eV": 0.888, "absorption_edge's_rise_eV": 0.878, "optical_mass_in_electron_masses": 0.416, "optical_mass_by_axis": {"across c": 0.414, "along c": 0.421}, "unscreened_plasma_energy_eV": 1.6, "states_at_the_fermi_level_per_eV_cm3": 1.6e+21}}, "band_at_the_fermi_surface": {"slope_over_the_undoped_band's": 0.98, "with_only_the_seven_nearest_put_down_to_the_array": 0.98, "with_the_array's_own_slowing": 0.97, "weight_kept_percent": 98, "on_the_dopant_percent": 1.5, "mostly_in_its_shell": "d", "on_the_replaced_atom_when_undoped_percent": 0.5}, "scattering_potential_for_electrons_eV_ang3": 17.0, "dopant's_own_levels": [{"shell": "d", "lies": "in the conduction band", "spin": "majority", "mean_eV": 3.02, "range_eV": [3.01, 3.03], "filled_percent": 100, "on_the_dopant_percent": 87}, {"shell": "d", "lies": "in the conduction band", "spin": "majority", "mean_eV": 4.13, "range_eV": [4.06, 4.2], "filled_percent": 0, "on_the_dopant_percent": 82}, {"shell": "d", "lies": "in the conduction band", "spin": "minority", "mean_eV": 5.06, "range_eV": [4.85, 5.42], "filled_percent": 0, "on_the_dopant_percent": 65}, {"shell": "d", "lies": "in the conduction band", "spin": "minority", "mean_eV": 5.84, "range_eV": [5.68, 6.18], "filled_percent": 0, "on_the_dopant_percent": 43}, {"shell": "d", "lies": "in the conduction band", "spin": "majority", "mean_eV": 6.25, "range_eV": [5.84, 6.57], "filled_percent": 0, "on_the_dopant_percent": 35}], "energies_looked_at_eV": [-1.2, 6.4]}, "LAK, a meta-GGA made for gaps and bonding": {"k_mesh": "3×3×3, through Γ", "spin": "It was started with a moment, and the array's moments are all parallel. An edge's level is the two spins' mean.", "outcome": "Each dopant gives 1 free electron to the host's conduction band, or 7.7×10²⁰ cm⁻³.", "moment_bohr_magnetons": {"cell": 0.99, "in_the_dopant's_sphere": 0.87, "in_its_neighbours'": -0.03}, "undoped_gap_eV": 2.267, "gap_change_eV": 0.019, "conduction_edge": {"shift_eV": -0.005, "weight_kept_percent": 98, "on_the_dopant_percent": 0.8, "minority_spin_over_majority_eV": 0.009}, "valence_edge": {"shift_eV": -0.023, "weight_kept_percent": 90, "on_the_dopant_percent": 0.0, "split_in_the_majority_spin_between": [{"shift_eV": -0.235, "weight_percent": 7}, {"shift_eV": -0.005, "weight_percent": 83}], "minority_spin_over_majority_eV": 0.0}, "free_electrons": {"with_the_dopant": {"fermi_level_above_the_conduction_edge_eV": 0.935, "fermi_level_above_the_valence_edge_eV": 3.221, "absorption_edge's_rise_eV": 0.947, "optical_mass_in_electron_masses": 0.41, "unscreened_plasma_energy_eV": 1.61}, "undoped_in_a_uniform_background": {"gap_change_eV": -0.004, "fermi_level_above_the_conduction_edge_eV": 0.947, "absorption_edge's_rise_eV": 0.937, "optical_mass_in_electron_masses": 0.399, "unscreened_plasma_energy_eV": 1.63}, "undoped_with_rigid_bands": {"fermi_level_above_the_conduction_edge_eV": 0.945, "absorption_edge's_rise_eV": 0.939, "optical_mass_in_electron_masses": 0.399, "optical_mass_by_axis": {"across c": 0.398, "along c": 0.403}, "unscreened_plasma_energy_eV": 1.63, "states_at_the_fermi_level_per_eV_cm3": 1.5e+21}}, "band_at_the_fermi_surface": {"slope_over_the_undoped_band's": 0.97, "with_only_the_seven_nearest_put_down_to_the_array": 0.97, "with_the_array's_own_slowing": 0.97, "weight_kept_percent": 98, "on_the_dopant_percent": 1.6, "mostly_in_its_shell": "d", "on_the_replaced_atom_when_undoped_percent": 0.6}, "scattering_potential_for_electrons_eV_ang3": 11.0, "dopant's_own_levels": [{"shell": "d", "lies": "in the conduction band", "spin": "majority", "mean_eV": 2.75, "range_eV": [2.72, 2.76], "filled_percent": 100, "on_the_dopant_percent": 84}, {"shell": "d", "lies": "in the conduction band", "spin": "majority", "mean_eV": 4.05, "range_eV": [3.86, 4.14], "filled_percent": 0, "on_the_dopant_percent": 78}, {"shell": "d", "lies": "in the conduction band", "spin": "minority", "mean_eV": 4.66, "range_eV": [4.43, 5.0], "filled_percent": 0, "on_the_dopant_percent": 64}, {"shell": "d", "lies": "in the conduction band", "spin": "minority", "mean_eV": 5.46, "range_eV": [5.32, 5.74], "filled_percent": 0, "on_the_dopant_percent": 45}], "energies_looked_at_eV": [-1.1, 5.8]}, "no_result": {"HSE06": "It wasn't run in this cell."}, "agreement": "The methods agree on the number of free carriers. At the undoped lattice the gap widens in r²SCAN and LAK, and narrows in TASK. Against the rigid bands', the optical mass changes by no more than 8% in r²SCAN, TASK and LAK."}, "run_times": ["PBEsol relaxation of a doped cell in VASP, 24 runs (28 to 56 atoms): 100 to 1,913 s each on 8 vCPUs (AMD EPYC, Intel Xeon).", "r²SCAN relaxation of a doped cell in VASP, 8 runs (28 to 112 atoms): 1,209 to 17,328 s each on 32 vCPUs (AMD EPYC, Intel Xeon).", "r²SCAN relaxation of a doped cell in VASP, 3 runs (28 atoms): 1,034 to 1,325 s each on 16 vCPUs (AMD EPYC, Intel Xeon).", "r²SCAN bands of the doped cell in VASP (112 atoms): 4,203 s on 32 vCPUs (AMD EPYC).", "r²SCAN bands of the undoped cell in VASP (112 atoms): 1,622 s on 32 vCPUs (AMD EPYC).", "r²SCAN bands of the undoped cell with carriers in a uniform background in VASP (112 atoms): 1,968 s on 32 vCPUs (AMD EPYC).", "TASK bands of the doped cell in VASP (112 atoms): 5,440 s on 32 vCPUs (AMD EPYC).", "TASK bands of the undoped cell in VASP (112 atoms): 1,733 s on 32 vCPUs (Intel Xeon).", "TASK bands of the undoped cell with carriers in a uniform background in VASP (112 atoms): 1,496 s on 32 vCPUs (Intel Xeon).", "LAK bands of the doped cell in VASP (112 atoms): 2,860 s on 32 vCPUs (Intel Xeon).", "LAK bands of the undoped cell in VASP (112 atoms): 1,839 s on 32 vCPUs (AMD EPYC).", "LAK bands of the undoped cell with carriers in a uniform background in VASP (112 atoms): 2,019 s on 32 vCPUs (AMD EPYC).", "r²SCAN stress of the doped cell in VASP (112 atoms): 6,189 s on 32 vCPUs (Intel Xeon).", "r²SCAN stress of the undoped cell in VASP (112 atoms): 1,840 s on 32 vCPUs (Intel Xeon)."]}